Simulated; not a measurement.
{"formula": "BaAgNiF6", "space_group": "C2", "property": "quasiparticle band gap", "method": {"name": "G₀W₀ from r²SCAN, without phonons or spin–orbit coupling", "program": "VASP 6.6.1", "known_error": "In our tests on 16 magnetic insulators of 3d metals, G₀W₀ from r²SCAN missed the measured gap, mostly an optical one, by 0.35 eV on average and by 1.1 at worst, and was usually too narrow. Our tests of G₀W₀ on magnets broadened the response by 0.4 eV, and not by 0.1 as here, and didn't use VASP's spectral method."}, "notes": ["The d orbitals of Ni are filled as in the ground state, but neither r²SCAN nor G₀W₀ has a U.", "Whether the gap is direct is judged in the zone of the magnetic cell, which is twice as large as the crystal's primitive cell and folds its bands.", "VASP gives the quasiparticle levels, in the ground state's magnetic order, and our own scripts extrapolate them in k-points and basis and interpolate them between k-points.", "The remaining notes are on the crystal's structure and ground state.", "r²SCAN+U can choose the wrong magnetic order, or give one to a crystal that really has none."], "caution": "Some of these results are doubtful; see the notes after them.", "values": {"band_gap_eV": 1.34, "gap_type": "direct, or nearly so", "least_direct_gap_eV": 1.34, "numerical_error_eV": 0.22, "band_gap_with_spin_orbit_eV": null, "band_gap_in_r²SCAN_eV": 0.52, "quasiparticle_weight_at_valence_top": 0.35, "quasiparticle_weight_at_conduction_bottom": 0.48}, "structure": {"cell": {"a": 5.734, "b": 9.434, "c": 5.534, "beta": 91.91}, "sites": [["Ag", "2a", 0, 0, 0], ["Ba", "2b", 0, 0.3292, 0.5], ["Ni", "2a", 0, 0.6629, 0], ["F", "4c", 0.1307, 0.8257, 0.2051], ["F", "4c", 0.1453, 0.5272, 0.2281], ["F", "4c", 0.1995, 0.1581, 0.1872]], "relaxed_in": "r²SCAN+U (U = 2.4 eV on Ni)", "starting_structure": "a calculated one from the Alexandria database"}, "ground_state": {"method": "r²SCAN+U", "program": "our DFT code", "energy_above_hull_meV_per_atom": 63, "band_gap_eV": 0.98, "magnetic_order": "antiferromagnetic", "kind_of_order_is_decided_in_this_method": false}, "notes_on_the_results": {"notes": ["A quasiparticle's weight comes out beyond what a band edge can have, so the gap is doubtful.", "Other k-points, in another valley or along a flat band, lie so near an edge in energy that whether the gap is direct is too close to tell.", "By their charge within the atoms' spheres, the states at the top are 82% Ni d, and those at the bottom 55% Ag d and 30% F p. In these runs r²SCAN's own gap is 0.52 eV, and these two states lie 0.67 eV apart in it. The electrons' permittivity ε∞, in the RPA on r²SCAN's orbitals, is 3.1 on the finest mesh. The quasiparticles' weights Z are 0.35 at the top and 0.48 at the bottom.", "Convergence: meshes of 2 and 8 k-points, with the screening and the empty bands cut off at 100 eV, put the two edge states 1.60 eV apart. Extrapolating the mesh changes that by −0.02 eV, and extrapolating the basis by −0.24 eV. These steps are numerical, and only their sum is G₀W₀'s gap. The basis's effect was found on a coarse mesh, in the chemical cell with parallel spins, with cutoffs of up to 370 eV, and carried to these states by a fit on their orbitals. The gap's numerical error is about ±0.22 eV, mostly from the basis.", "With spin–orbit coupling and the spins along c, the gap is 1.33 eV. The shifts are those of like states in self-consistent r²SCAN+U, at the edges' k-points and others near them in energy. That run has a U of 4 eV, starts from the collinear filling of the d orbitals, and tries no other. These values with the coupling are unsure, since on Ag the coupling may be strong enough to reorder a shell or to bring another level to the gap, which such shifts would miss.", "With a weight Z as low as 0.35 the one-step correction is unreliable, which the numerical error doesn't cover. In our tests from r²SCAN on three crystals with straight Ni–O–Ni or Ni–F–Ni links, finding the basis's effect with parallel spins left the gap 0.2 to 0.35 eV too narrow. Spin–orbit coupling on Ag could move the gap by tenths of an eV or more, either way.", "The main G₀W₀ runs broaden the response by 0.1 eV, on 512 frequencies, and find the self-energy by VASP's spectral method, with their GW step on an unpatched build. Those for the basis's effect, of which only the differences are used, broaden it by 0.4 eV, on 128, without that method. The numerical error has no term for either broadening, which can leave the gap too wide where the starting gap is narrow.", "The numerical error leaves out that of the integral over frequency in the basis's runs, which is least accurate for empty d levels.", "The remaining notes are on the crystal's structure and ground state.", "The magnetic order is undecided, since the lowest states are too close to rank with confidence."]}, "run_times": {"this_property": ["VASP, G₀W₀@r²SCAN quasiparticle energies with ground states in r²SCAN+U and r²SCAN, 3 runs (100 eV screening cutoff, spin-polarised): from 2.2 min (9 atoms, 3 k-points, 384 bands) to 89 min (18 atoms, 2×2×2 k-mesh, 768 bands) on 16 vCPUs, summing to 1.7 h.", "VASP, G₀W₀@r²SCAN quasiparticle energies with ground states in r²SCAN+U and r²SCAN, 2 runs (9 atoms, 3 k-points, spin-polarised): 12 min (1,472 bands, 260 eV screening cutoff) and 28 min (2,464 bands, 370 eV screening cutoff) on 32 vCPUs (AMD EPYC).", "VASP, r²SCAN+U band energies with and without spin–orbit coupling, including ground states in r²SCAN+U and r²SCAN (18 atoms, 2 k-points, spin-polarised): 22 min on 16 vCPUs (AMD EPYC).", "Together these used 55 vCPU-hours."]}}